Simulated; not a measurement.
{"formula": "Co2S3", "space_group": "R-3", "property": "magnetic ordering temperature, exchange couplings and magnons", "method": {"name": "r²SCAN linear response, with a classical Monte Carlo", "program": "The DFT code and UppASD 6.0.2"}, "notes": ["The spins are turned slightly, with all the electrons free to relax, and the energy is mapped on E = −Σ J e·e over pairs of unit vectors, so a positive J favours parallel spins.", "The Curie–Weiss temperature is much rougher than an ordering temperature, and can have the wrong sign where couplings compete.", "A coupling's neighbours are the number of such pairs that an atom of its first site has, on average.", "An element's sites are numbered as they come in the structure.", "The remaining notes are on the crystal's structure and ground state.", "Without a U, r²SCAN can turn an insulating sulfide or selenide with moments into a metal, as r²SCAN did GaV₄S₈ in our tests, though most such metals had no gap in HSE06 either.", "r²SCAN can give a metal moments that are too large, or that the real one lacks, and can choose the wrong order."], "caution": "Some of these results are doubtful; see the notes after them.", "values": {"curie_temperature_K": 99, "mean_field_temperature_K": 146, "curie_weiss_temperature_K": 39, "model_keeps_the_order": true, "magnon_bandwidth_meV": 301, "mean_spins_with_what_they_induce_μB": {"Co1": 2.2, "Co2": 0.28}, "chief_couplings": [{"pair": "Co1–Co2", "distance_Å": 4.21, "neighbours": 6, "J_meV": 6.42}, {"pair": "Co1–Co2", "distance_Å": 9.58, "neighbours": 12, "J_meV": -0.2}, {"pair": "Co1–Co1", "distance_Å": 5.81, "neighbours": 6, "J_meV": 1.46}, {"pair": "Co1–Co1", "distance_Å": 6.09, "neighbours": 6, "J_meV": -5.76}, {"pair": "Co1–Co1", "distance_Å": 8.41, "neighbours": 6, "J_meV": 3.23}, {"pair": "Co1–Co1", "distance_Å": 10.06, "neighbours": 6, "J_meV": -0.44}, {"pair": "Co1–Co1", "distance_Å": 10.22, "neighbours": 6, "J_meV": 0.96}, {"pair": "Co1–Co1", "distance_Å": 10.22, "neighbours": 6, "J_meV": 0.62}]}, "structure": {"cell": {"a": 5.809, "c": 15.241}, "sites": [["Co", "3a", 0, 0, 0], ["Co", "3b", 0, 0, 0.5], ["Co", "6c", 0, 0, 0.1734], ["S", "18f", 0.0049, 0.3285, 0.0912]], "relaxed_in": "r²SCAN", "starting_structure": "a calculated one from the Alexandria database"}, "ground_state": {"method": "r²SCAN", "program": "dft", "energy_above_hull_meV_per_atom": 55, "magnetic_order": "ferromagnetic", "kind_of_order_is_decided_in_this_method": false}, "notes_on_the_results": {"notes": ["In this calculation it is a metal. The spins of Co2 are given the atoms' own moments, by Hirshfeld's partitioning, since the DFT code's figure for the moment that turns with each is much smaller, or of the other sign. The magnons depend on that choice, and are rough.", "All of one atom's couplings add up to: Co1 +38.0, Co2 +37.6 meV. The model fades them out between 12 and 24 Å, and each sum is of the faded ones, though the chief couplings are given whole.", "In the model this order is stable against every small turn, so no spiral, canting or other order lies lower.", "Pairs with the small moments of Co2 carry 50% of the couplings. Such moments change their size as they turn, which the model leaves out, so the temperatures are rough. Couplings that oppose this order cancel 41% of those that favour it. The Monte Carlo's figure is sensitive to errors in that share.", "The magnons are from linear spin-wave theory without anisotropy, and the stiffness D of ħω = Dq² is 310 meV Å², the geometric mean of three principal values that run from 130 to 470. That is an exchange stiffness A of 2.0 pJ/m. But the long waves depend too much on distant couplings for that to be given as a value. The higher magnons would be broadened by the electrons' spin flips.", "The response is on a k-mesh of 729 points, with a smearing of 0.1 eV.", "A metal's distant couplings converge slowly. In our test on 142 metals of up to 16 atoms, by the force theorem, a k-mesh 1.5 times as fine, with the couplings faded out by 36 Å, changed the mean-field temperature by a median 1%. It changed those stiffnesses and magnon speeds that we would give as values by a median 3%, and one in ten by over 14%, and it reversed the order's stability against small turns in 9 of the metals.", "The remaining notes are on the crystal's structure and ground state.", "Another structure of this formula, one from the Materials Project in space group R-3c, lies 32 meV per atom below the crystal.", "The magnetic order is undecided, since the lowest states are too close to rank with confidence."]}, "run_times": {"this_property": ["r²SCAN single point (10 atoms, 100 k-points, spin-polarised, light settings): 7 s on 4 vCPUs (Intel Xeon).", "r²SCAN single point with exchange couplings (10 atoms, 9×9×9 k-mesh, spin-polarised): 8.8 min on 8 vCPUs (Intel Xeon).", "UppASD, classical Heisenberg Monte Carlo temperature scan with the model's ground state and spin waves (2 spins and 762 couplings per cell, supercells of some thousands of spins): 8.8 min on 2 vCPUs (AMD EPYC).", "Together these used 88 vCPU-minutes."]}}